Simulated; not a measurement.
{"formula": "CsPb2MnBr8", "space_group": "P-1", "property": "relaxed structure and formation energy", "method": {"name": "r²SCAN+U+rVV10 (U = 1.7 eV on Mn)", "program": "dft", "known_error": "On oxides and halides with a U in our tests, it missed measured formation enthalpies by 0.03 eV per atom and volumes by 2% on average. Its competing phases and elements may have used any of our builds. Put on one zero, their energies agreed within 0.13 meV per atom in nine of ten, but about one magnetic run in fifty ended in another state."}, "notes": ["The values with spin–orbit coupling rest on a further run, with no atom moved and the spins started along c. All the others leave it out. In our tests on four compounds of Pb, formation energies lay 0.12 eV per atom below measured enthalpies on average without the coupling, and 0.03 below with it.", "The hull is built from a list of measured and predicted phases of these elements, in the same method. Most of those were relaxed by a learned potential and then loosely by DFT, which in a few left the potential's cell as it was.", "The energies of the metals with a U, and of O₂, F₂ and Cl₂, each have a shift that is fitted to measured formation enthalpies.", "The states at the Fermi level are averaged over about 0.1 eV.", "A label such as Br1 counts that element's sites, in the structure's order.", "The formation energy is relative to bcc Cs, fcc Pb, Mn's fitted energy and solid Br₂.", "Our list of phases has no other structure of this formula, so none was compared.", "r²SCAN+U+rVV10 can choose the wrong magnetic order, or give one to a crystal that really has none."], "caution": "Some of these results are doubtful; see the notes after them.", "values": {"formation_energy_eV_per_atom": -1.167, "energy_above_hull_meV_per_atom": 46, "band_gap_eV": 0.0, "states_at_fermi_level_per_eV_per_atom": 0.17, "unenhanced_sommerfeld_coefficient_mJ_per_K2_per_mol_of_atoms": 0.4, "density_g_per_cm3": 5.21, "volume_Å3_per_atom": 32.99, "magnetic_order": "ferromagnetic", "kind_of_order_is_decided_in_this_method": false, "net_moment_μB_per_formula_unit": 4.0, "formation_energy_with_spin_orbit_eV_per_atom": -1.119, "band_gap_with_spin_orbit_eV": 0.0, "states_at_fermi_level_with_spin_orbit_per_eV_per_atom": 0.17, "dimensions_of_bonding": 3, "is_polar": false, "nearest_neighbours_Å": {"Mn–Br": 2.55, "Pb–Br": 2.9, "Cs–Br": 3.65}, "neighbours": {"Cs": "12 Br at 3.65 to 4.06 Å", "Pb": "7 Br at 2.90 to 3.35 Å", "Mn": "6 Br (2 at 2.55, 2 at 2.58 and 2 at 2.61 Å) [MnBr₆ octahedron]", "Br1": "1 Mn at 2.61 Å, 1 Pb at 3.06 Å (Mn–Br–Pb 86°) and 2 Cs at 3.74 and 4.06 Å", "Br2 and Br3": "1 Mn at 2.55 to 2.58 Å, 2 Pb at 3.17 to 3.35 Å and 1 Cs at 3.65 to 3.83 Å", "Br4": "2 Pb at 2.90 and 2.95 Å (98° apart) and 2 Cs at 3.92 Å"}, "shortest_distances_of_other_pairs_Å": {"Pb–Mn": 3.87}, "lowest_mixture_of_other_formulas": [{"formula": "PbBr2", "space_group": "Pnma", "share_of_atoms": 0.5, "formation_energy_eV_per_atom": -1.055, "structure_is_from": "the Materials Project"}, {"formula": "CsMnBr3", "space_group": "P6_3/mmc", "share_of_atoms": 0.278, "formation_energy_eV_per_atom": -1.643, "structure_is_from": "the Materials Project"}, {"formula": "CsBr4", "space_group": "P2_1/c", "share_of_atoms": 0.139, "formation_energy_eV_per_atom": -0.894, "structure_is_by_analogy": true}, {"formula": "MnBr2", "space_group": "P-3m1", "share_of_atoms": 0.083, "formation_energy_eV_per_atom": -1.259, "structure_is_from": "the Materials Project"}], "energy_above_that_mixture_meV_per_atom": 46}, "structure": {"cell": {"a": 7.012, "b": 7.069, "c": 8.407, "alpha": 72.07, "beta": 87.49, "gamma": 87.43}, "sites": [["Cs", "1a", 0, 0, 0], ["Pb", "2i", 0.4566, 0.5151, 0.7378], ["Mn", "1g", 0, 0.5, 0.5], ["Br", "2i", 0.0238, 0.5497, 0.7938], ["Br", "2i", 0.2626, 0.2226, 0.578], ["Br", "2i", 0.2482, 0.766, 0.3874], ["Br", "2i", 0.4863, 0.2154, 0.0625]], "relaxed_in": "r²SCAN+U+rVV10 (U = 1.7 eV on Mn)", "before_relaxation": {"source": "a calculated one from the Alexandria database", "space_group": "P-1", "cell": {"a": 7.2, "b": 7.57, "c": 8.499, "alpha": 73.02, "beta": 89.7, "gamma": 89.83}, "sites": [["Cs", "1a", 0, 0, 0], ["Pb", "2i", 0.4553, 0.5107, 0.7404], ["Mn", "1g", 0, 0.5, 0.5], ["Br", "2i", 0.0417, 0.5368, 0.7921], ["Br", "2i", 0.2485, 0.2483, 0.5669], ["Br", "2i", 0.2516, 0.7428, 0.3922], ["Br", "2i", 0.4844, 0.2256, 0.058]]}}, "notes_on_the_results": {"notes": ["DFT reaches this structure both by itself and after a learned potential has taken the relaxation's first steps. No distortion of lower symmetry was looked for, except any that an order of spins or orbitals brings, so the crystal may be unstable against one.", "Through its 7 Br, Pb shares faces with 1 Pb and 1 Mn, and edges with 1 Pb and 1 Mn. Through its 6 Br, Mn shares faces with 2 Pb, and edges with 2 Pb. That count leaves out Cs.", "The magnetic order is undecided, since the lowest states are too close to rank with confidence.", "Occupations of the d shells' natural orbitals, out of 1 for each spin, with U = 1.7 eV on Mn: Mn, majority 1.00 × 3, 0.91, 0.88 and minority 0.17, 0.16, 0.04 × 3.", "The electrons with a U may settle in several states, and this is the lowest that a search found in this cell.", "Its Fermi level lies about 0.4 eV below a gap of about 2.7 eV, with 1 hole between them for every 12 atoms.", "The crystal comes out as a metal with its U, which suits insulators: a U favours moments, and an order of charges or orbitals that would open a gap can be missed."]}, "run_times": {"relaxation_and_ground_state": ["The learned potential PET-OMat, first guess at the structure, which DFT may not use (12 atoms): 10 s on 4 vCPUs (AMD EPYC).", "r²SCAN+U+rVV10 single point, 25 runs (spin-polarised): from 6 s (12 atoms, 24 k-points) to 99 s (24 atoms, 120 k-points) on 16 vCPUs, summing to 11 min.", "r²SCAN+U+rVV10 single point, 2 runs (12 atoms, 18 k-points, spin-polarised, light settings): 12 s each on 4 vCPUs.", "r²SCAN+U+rVV10 search for the lowest filling of the orbitals, 3 runs (12 atoms, 8 k-points, spin-polarised, light settings): 25 to 43 s each on 4 vCPUs (Intel Xeon), summing to 97 s.", "r²SCAN+U+rVV10 relaxation, 4 runs (12 atoms, spin-polarised): from 19 s (48 k-points, 2 steps) to 94 s (96 k-points, 10 steps) on 16 vCPUs (Intel Xeon), summing to 3.4 min.", "r²SCAN+U+rVV10 single point (24 atoms, 36 k-points, spin-polarised, light settings): 46 s on 16 vCPUs (Intel Xeon).", "r²SCAN+U+rVV10 single point with band energies, 3 runs (12 atoms, 240 k-points, spin-polarised): from 39 s (bands at 15 k-points) to 2.1 min (bands at 59 k-points) on 16 vCPUs (Intel Xeon), summing to 3.6 min.", "r²SCAN+U+rVV10 single point with density of states (12 atoms, 48 k-points, 384-point k-mesh for the density of states, spin-polarised): 21 s on 16 vCPUs (Intel Xeon).", "r²SCAN+U+rVV10+SOC single point with density of states (12 atoms, 48 k-points, 384-point k-mesh for the density of states): 59 s on 16 vCPUs (AMD EPYC).", "Together these used 5.4 vCPU-hours."]}}